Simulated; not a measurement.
{"formula": "CaMg2Bi2", "space_group": "P-3m1", "property": "the gap and the moments in HISS, a hybrid with two range separations", "method": {"name": "a middle-range hybrid, starting from the crystal as relaxed in r²SCAN+rVV10", "program": "dft", "run_in": "HISS", "in_general": "HISS has exact exchange only at middle range (Lucero et al., 2012). Spin–orbit coupling and zero-point motion are left out. Allowing for those, in our tests it usually beat HSE06 in main-group semiconductors above 1.5 eV (tetrahedral ones mostly within 0.3), copper and silver halides, and wide-gap ionic crystals, though there it stays too narrow. Narrower gaps were too wide, and transition-metal oxides' by up to 3 eV. The DFT code gives the levels and the moments, and our own scripts find the band edges among them.", "caveats": ["Spin–orbit coupling, which is left out, may narrow or close this gap. In our tests on 266 insulators with bismuth, pooled over methods from PBE and r²SCAN to hybrids and G₀W₀, it took 0.45 eV off the gap in the median, and up to 1.7.", "The authors of HISS fitted its three parameters partly to the band gaps of a small set of solids, and this crystal may have been among them."]}, "notes": ["The DFT code calculated the crystal as relaxed in r²SCAN+rVV10, with no atom moved, in HISS, which has exact exchange only at middle range, on PBE: at most 36%, where two electrons are 0.8 Å apart, and none where they meet or are far apart."], "values": {"band_gap_by_HISS_in_eV": 1.41, "excess_of_the_least_direct_gap_over_the_band_gap_by_HISS_in_eV": 0.04}, "structure": {"cell": {"a": 4.735, "c": 7.652}, "sites": [["Ca", "1a", 0, 0, 0], ["Mg", "2d", "1/3", "2/3", 0.3715], ["Bi", "2d", "1/3", "2/3", 0.7591]], "relaxed_in": "r²SCAN+rVV10", "starting_structure": "a measured one from the Crystallography Open Database"}, "notes_on_the_results": {"notes": ["Band gap (HISS): 1.41 eV, indirect, from Γ to M. The least direct gap is 1.44 eV, at Γ. Spin–orbit coupling, which is left out, may narrow or close this gap. In our tests on 266 insulators with bismuth, pooled over methods from PBE and r²SCAN to hybrids and G₀W₀, it took 0.45 eV off the gap in the median, and up to 1.7. r²SCAN+rVV10's own gap is 1.05 eV, and its least direct gap is 1.15 eV."]}, "run_times": {"this_calculation": ["HISS single point (5 atoms, 144 k-points): 16 s on 16 vCPUs (AMD EPYC)."]}}